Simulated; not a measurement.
{"material": "an amorphous solid of 59.2% SiO₂, 40.8% CaO by moles", "nominal_atomic_percent": {"Ca": 15.74, "O": 61.42, "Si": 22.84}, "how_its_cells_were_made": "The learned potential PET-MAD-S 1.6 cooled 6 melts of about 101 atoms (starting temperature 3500 to 4100 K) at 78 to 89 K/ps, with its pressure corrected to DFT's, to 45% of their starting temperature, and then to 300 K in a few ps. VASP, in r²SCAN+rVV10 without spin, then relaxed each glass's atoms and volume at 0 K. Springs kept the hot anions from pairing. So fast a quench leaves more disorder than a real glass has, and the composition may really crystallise or unmix.", "cell": "Number 2 of 6. One cell's values scatter about the glass's.", "atoms_in_the_cell": {"Ca": 16, "O": 62, "Si": 23}, "structure": {"method": "A learned potential's quench, last relaxed in r²SCAN+rVV10 by our DFT code.", "cubic_cell_side_angstrom": 11.326, "positions_angstrom": {"Ca": [[8.75, 9.19, 3.75], [10.86, 2.62, 0.62], [10.63, 7.56, 6.09], [8.4, 0.8, 9.65], [7.79, 9.66, 7.13], [2.6, 7.7, 2.73], [8.41, 7.44, 9.58], [7.06, 3.95, 10.93], [1.94, 0.71, 3.32], [10.74, 10.5, 0.38], [1.82, 5.36, 11.2], [2.73, 9.97, 6.41], [1.19, 4.31, 8.09], [5.68, 8.11, 3.84], [4.92, 2.35, 1.98], [7.86, 4.07, 3.01]], "O": [[1.86, 7.55, 0.4], [8.63, 5.3, 9.68], [4.38, 9.15, 2.36], [3.61, 7.68, 5.03], [1.96, 10.13, 11.06], [9.49, 2.49, 2.47], [5.37, 0.21, 2.97], [1.21, 4.83, 3.89], [10.15, 4.58, 5.16], [9.14, 0.67, 0.61], [2.89, 4.86, 9.34], [3.94, 5.77, 7.15], [7.46, 7.92, 2.53], [6.6, 1.32, 4.96], [9.52, 10.1, 5.75], [3.1, 10.99, 8.22], [6.82, 7.89, 11.31], [7.13, 2.31, 1.55], [8.55, 2.72, 5.87], [0.4, 9.83, 7.19], [2.65, 1.27, 10.34], [10.47, 9.71, 2.43], [0.26, 8.65, 9.85], [5.9, 6.72, 5.69], [2.7, 8.28, 9.26], [10.39, 10.88, 9.36], [0.74, 5.79, 6.39], [7.65, 9.84, 9.84], [7.97, 5.2, 6.5], [11.08, 0.99, 6.43], [5.49, 4.34, 8.91], [7.17, 7.48, 7.78], [5.07, 9.29, 9.85], [3.62, 0.24, 1.23], [1.64, 1.93, 8.01], [1.0, 3.23, 5.93], [3.16, 5.35, 2.3], [4.13, 2.15, 8.39], [11.3, 4.6, 9.96], [0.45, 10.62, 4.63], [2.83, 2.76, 2.99], [2.3, 0.85, 5.62], [6.27, 2.74, 7.08], [6.7, 9.98, 4.7], [1.07, 4.01, 1.42], [8.01, 0.2, 3.0], [1.8, 9.79, 2.73], [9.75, 8.5, 8.09], [5.58, 4.32, 3.11], [8.4, 7.56, 5.44], [0.33, 8.03, 4.14], [4.78, 6.73, 9.45], [4.42, 8.35, 7.35], [9.34, 2.86, 10.2], [6.5, 2.09, 9.71], [1.01, 0.82, 1.04], [7.64, 5.57, 1.21], [5.99, 10.41, 0.65], [5.32, 6.66, 1.83], [4.85, 4.24, 0.61], [10.0, 3.99, 7.78], [7.77, 0.57, 7.33]], "Si": [[6.69, 0.07, 3.96], [6.9, 6.98, 1.38], [4.81, 10.53, 1.77], [9.79, 4.22, 9.46], [4.8, 5.1, 1.95], [10.92, 10.77, 6.01], [5.62, 2.73, 8.56], [1.24, 1.7, 6.44], [7.32, 1.75, 6.37], [2.3, 0.29, 0.24], [6.42, 9.41, 10.76], [4.29, 8.2, 8.99], [4.26, 5.37, 8.74], [2.06, 4.12, 2.67], [0.48, 4.66, 5.29], [1.75, 8.6, 10.54], [0.39, 9.45, 3.41], [4.39, 7.06, 6.28], [8.45, 1.4, 1.87], [9.16, 4.12, 6.39], [10.84, 9.54, 8.65], [7.41, 6.73, 6.4], [2.93, 1.15, 8.73]]}}, "density": {"method": "The volume that VASP's r²SCAN+rVV10 gave after the learned potential's quench.", "known_error": "It was 4% from the measured density (root mean square) in 45 oxide glasses and dense films.", "g_per_cm3": 2.61}, "thermal_conductivity": {"method": "Calculated by the harmonic theory of Allen and Feldman, in r²SCAN+rVV10 without spin, by our plane-wave PAW DFT code. That relaxed the cell's atoms again at its volume, to 0.003 eV/Å, and found its force constants by perturbation theory, at 500 eV and Γ. They were interpolated to 4×4×4 wavevectors, with the long-ranged forces of the Born charges. A mode's diffusivity sums its couplings to the others by the heat flux, and we gave that sum's delta function a Gaussian's standard deviation of 1.3 meV, which is four spacings of the lower half of the modes. The modes have Bose–Einstein statistics, and the structure is frozen at every temperature. Anharmonicity, the long free paths of sound waves, any electrons' heat and a film's interfaces are left out.", "known_error": "It usually reads low, and it failed its check on films. For about 55 bulk oxide glasses at room temperature, it gave a median 0.8 of the measured value, and 0.65 to 1.1 for eight in ten. About a quarter of those were measured as diffusivities, which we multiplied by our own heat capacities. For 19 oxide and nitride films the median was 0.8 too, but that range was 0.5 to 1.6, and it predicted the changes between one laboratory's films no better than assuming none. In–Zn and In–Ga–Zn oxides read 0.45 to 0.75, and no oxide of Hf or Zr could be checked. Other temperatures are nearly unchecked, and the cold values can be much lower still, as Si₃N₄'s was at 100 K.", "at_300_k_w_per_m_k": 0.795, "along_x_y_and_z_at_300_k_w_per_m_k": [0.75, 0.817, 0.818], "by_temperature_w_per_m_k": {"100 K": 0.441, "150 K": 0.588, "200 K": 0.683, "250 K": 0.748, "300 K": 0.795, "400 K": 0.858, "500 K": 0.897, "600 K": 0.922}}, "dielectric_response": {"method": "Perturbation theory in r²SCAN+rVV10 by our DFT code, on a shifted 2×2×2 mesh, with the ions' part from the harmonic modes at Γ. One soft mode can dominate that part in a cell.", "known_error": "These weren't themselves checked against measurements. In 356 oxide cells both constants were a median 2% above those of a method in VASP, whose static constant erred by about 25% against measured oxides. That one was 1.6 to 1.8 times too high for five of nine films with much La or Zr, and only 0.4 to 0.6 of the four highest measured constants, those of Nb₂O₅, SrTa₂O₆, LaLuO₃ and a bismuth borate.", "electronic_dielectric_constant": 2.51, "static_dielectric_constant": 6.77, "mean_born_charges_e": {"Ca": 2.31, "O": -1.74, "Si": 3.07}}, "run_times": ["r²SCAN+rVV10 relaxation, perturbation theory with a field and Allen–Feldman sums in our DFT code (101 atoms): 500 s on 16 vCPUs (AMD EPYC)."]}